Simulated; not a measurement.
{"formula": "AlCr5Se8", "space_group": "F-43m", "property": "effective masses", "method": {"name": "r²SCAN without spin–orbit coupling or phonons, as the bare bands' conductivity masses, averaged over each edge's carriers at 300 K", "program": "The DFT code and BoltzTraP2 26.3.1", "known_error": "We have no test on magnets or on bands as narrow as its holes', whose masses depend strongly on the functional, and whose real carriers often hop as small polarons."}, "notes": ["The distance to the next band is the least at one k-point, among the states within 0.1 eV of the edge.", "A density-of-states mass is that of one band with both spins which would hold as many carriers.", "Spin–orbit coupling splits a degenerate valence top, and in our tests on nine cubic crystals made the holes' density-of-states mass 1.8 times lighter.", "The moments are held in their order, which a real crystal may have lost at 300 K. Another order, even of nearly the same energy, can halve or double a heavy mass.", "The remaining notes are on the crystal's structure and ground state.", "r²SCAN can choose the wrong magnetic order, or give one to a crystal that really has none."], "caution": "Some of these results are doubtful; see the notes after them.", "structure": {"cell": {"a": 10.602}, "sites": [["Al", "4a", 0, 0, 0], ["Cr", "4c", 0.25, 0.25, 0.25], ["Cr", "16e", 0.6221, 0.6221, 0.6221], ["Se", "16e", 0.3851, 0.3851, 0.3851], ["Se", "16e", 0.8677, 0.8677, 0.8677]], "relaxed_in": "r²SCAN", "starting_structure": "a calculated one from the Alexandria database"}, "values": {"electron_mass_mₑ": 1.2, "electron_density_of_states_mass_mₑ": 2.1, "effective_density_of_conduction_states_at_300_K_per_cm3": 7.8e+19, "conduction_bottom_at": "X", "distance_to_the_next_conduction_band_of_its_spin_eV": 0.17, "distance_to_the_conduction_bottom_of_the_other_spin_eV": 0.11, "hole_mass_mₑ": 3.2, "hole_density_of_states_mass_mₑ": 3.9, "effective_density_of_valence_states_at_300_K_per_cm3": 1.9e+20, "valence_top_at": "Γ", "distance_to_the_next_valence_band_of_its_spin_eV": 0.0, "distance_to_the_valence_top_of_the_other_spin_eV": 1.03}, "ground_state": {"method": "r²SCAN", "program": "dft", "energy_above_hull_meV_per_atom": 0, "magnetic_order": "ferromagnetic"}, "notes_on_the_results": {"notes": ["Three bands of one spin meet at the valence top.", "The gap of these bands, 0.46 eV, is well under HSE06's, 0.86, but HSE06 can overstate the gaps of such compounds, so either may be the nearer.", "The real crystal may be a metal, without these band edges.", "The remaining notes are on the crystal's structure and ground state.", "Without a U, the gap in r²SCAN of a compound with moments on an open d shell can be several times too narrow."]}, "run_times": {"this_property": ["r²SCAN single point with band energies, 5 runs (14 atoms, 5×5×5 k-mesh, spin-polarised): from 17 s (bands at 16 k-points) to 1.7 min (bands at 320 k-points) on 16 vCPUs (AMD EPYC), summing to 5.1 min.", "r²SCAN single point with band energies (14 atoms, 5×5×5 k-mesh, bands at 1 k-point, spin-polarised): 29 s on 4 vCPUs (AMD EPYC).", "BoltzTraP2, band interpolation and Boltzmann transport (14 atoms, 8 bands, 223 irreducible k-points): 7 s on 4 vCPUs (AMD EPYC).", "Together these used 85 vCPU-minutes."]}}